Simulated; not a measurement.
{"defect": "a vacancy of N", "passivant": "2 F", "place": "1.5 Å into the GaN from interface 1, the Ga face, (0001), of GaN under HfO₂", "stack": "HfO₂ on GaN(0001)", "series": ["the passivants of one N vacancy (at N124, a vacancy of N) in a stack of HfO₂ on GaN(0001), by the passivant"], "model": "The clean cell has 263 atoms and is 11.5 × 11.5 Å in the plane. It repeats 13 Å of GaN and 10 Å of amorphous HfO₂, with no vacuum. The cell is a periodic stack of 13 Å of GaN(0001), at its own r²SCAN lattice in the plane, and 10 Å of amorphous HfO₂, of about 9.7 g/cm³. The channel's two faces have 14 Ga–O, 12 N–Hf, 3 N–H and 1 Ga–H bonds. The film has just enough oxygen to close every shell. The learned potentials NEP89 and PET-MAD melted the film and cooled it over about 110 ps, with restraints that kept the faces' chosen bonds, the layers and a small dipole, and kept it from crystallising. It was chosen from several such quenches for a clean gap and a weak field in the channel, in r²SCAN. r²SCAN made and undid 12 defects in it, to let it settle, and relaxed its atoms and its period. A real interface has many local structures, and this is only one model.", "method": "Plane-wave PAW DFT in our DFT code, with waves that fade out about a cutoff of 510 eV and end at 561, the one k-point (¼, ¼, ¼) and 0.01 eV of Gaussian smearing. The meta-GGA r²SCAN and the screened hybrid HSE06 each relaxed all the atoms, at a fixed lattice. The learned potential PET-MAD, which knows no charge, relaxed 86 starts of the bare defect and 66 with the passivant, and proposed their forms. Rough neutral single points, and then the relaxed states' orbitals, suggested which charges could be stable with the Fermi level between about -1.1 and 4.5 eV on HSE06's scale below. No charge past ±4 was tried, nor past ±2 in a cell that differs from the clean one only by an O atom or an added H. r²SCAN relaxed the likeliest forms, and any that were built by rule, with the charge +3, +2, +1, 0, −1, −2, −3 or −4 when bare and +3, +2, +1, 0 or −1 with the passivant. In each charge that the bare defect or the passivated one held, it also relaxed any new form among the lowest two that another learned potential found from those forms and 32 or more distortions. For the bare and the passivated defect that search had two rounds, whose starts and forms are counted together, repeats included. The second had more and other distortions, and handed up to twice as many forms to r²SCAN. HSE06 relaxed the lowest of them, and further starts. Each charge's lowest state was then solved again with a free spin and a search for lower electronic states. A charge counts only if it stays at the defect, and its periodic images are removed by this study's own solution of Komsa and Pasquarello's model for layered dielectrics. The single points are only of the charges that HSE06 holds. So small a cell can't show a shallow level. A layer's band edges are calculated apart, in the same functional on a k-mesh, and lined up by the potential at its inner atoms. They are the bulk material's, and lack a thin layer's confinement, though a monolayer's are those of the lone sheet. A crystal's have r²SCAN's shift from spin–orbit coupling, which nothing else has, and a glass's lie in the tails of its bands. No energy has vibrations or temperature.", "known_errors": "Against 10 measured activation energies of H₂'s reaction with dangling bonds and of the H's loss, with zero-point terms, HSE06 was 0.35 eV off on average (16% of their size). That missed our marks, but beat predicting no change between like cases. The others' mean misses were: HISS 0.36 eV (17%), r²SCAN 0.39 eV (18%). At the Si and Ge of a channel, its barriers counted from H₂ in the gas were on average 0.33 eV too low (21%), and its energies to free an H atom 0.48 eV too high (18%). Some of the measured barriers count from H₂ dissolved in the oxide, which could move that first error by 0.1 eV (6%) either way. Those are all in Si, SiGe, SiC or SiO₂, and no other material's, passivant's or step's energy was checked. r²SCAN's anharmonic X–H stretches were on average 2.6% from 12 measured ones, some of them on free surfaces. That failed our check, as it did no better between like cases than predicting no change. Against 10 measured levels of dangling bonds at Si and SiC under SiO₂, HSE06 was 0.58 eV off on average (28% of the gap). That failed our check, as it did no better between like cases than predicting no change. On Si its +1/0 levels were on average 0.31 eV too low (28%), and its 0/−1 levels 0.13 eV too high (12%). On SiC those of a C adatom over a second-layer C, which may not be the measured centre, were 2.01 eV too high (62%). On the hollow site, which was tried afterwards, its +1/0 level was 0.43 eV too low (13%), and its 0/−1 level 0.92 eV too high (28%). Against 46 measured levels of main-group defects in bulk crystals, placed in the middle of such stacks' channels, HSE06 gave a value for 43, and was 0.13 eV off on average (7% of the gap). That missed our marks, but beat predicting no change between like cases. Against 24 measured levels of transition metals placed likewise, HSE06 was 0.18 eV off on average (13% of the gap). That passed our check. Against 9 measured levels in insulators, which are less surely assigned, HSE06 gave a value for 7, and was 0.54 eV off on average (8% of the insulator's calculated gap), mostly too low. That missed our marks, but beat predicting no change between like cases. Against 36 measured valence offsets at insulators, HSE06 was 0.73 eV off on average (36% of their size), mostly too low. That missed our marks, but beat predicting no change between like cases. HSE06's isotropic hyperfine couplings were a median of 22% from 9 measured ones. That missed our marks, but beat predicting no change between like cases. This stack's HSE06 barrier for holes from GaN into amorphous HfO₂, at its (0001) face, is 0.45 eV (75%) over the median of 5 laboratories' measurements, which span 1.1 eV. This stack's HSE06 barrier for holes from GaN into amorphous HfO₂, at its (000-1) face, is 0.71 eV (51%) under one laboratory's measurement. A 4×4 k-mesh moved r²SCAN's formation energies of seven defects by up to 0.03 eV (about 1%) in a stack on Si that is 12 Å wide, and a Si vacancy's by 0.18 eV (about 5%) in one of 11 Å. The search for forms had one round unless the method says two, and it can miss a lower one, above all in a glass. After one round, a harder search put some charge over 0.1 eV lower in r²SCAN in 18 of 70 random defects, by 0.55 eV on average (19% of those formation energies) and up to 1.3. After two, a third round did so in 8 of 50 others, by 0.47 eV on average (23% of those formation energies) and up to 1.0. A state with fewer than two unpaired electrons had our DFT code's light search for lower electronic states, and its standard one lowered none of 180 such states. In 139 defects, VASP's r²SCAN levels on the same structures differed by 0.02 eV on average (0.8% of the first layer's HSE06 gap). In 73 cases drawn at random, a wider search from another seed found a passivated form over 0.1 eV lower in r²SCAN for 21, by up to 3.44 eV (74% of its binding energy). In 69 cases, VASP's r²SCAN binding energy on the same structures differed by 0.03 eV on average (0.5%).", "notes": ["The lone interstitial: In HSE06's charge −1 it brings the new bonds Ga55–F264, Ga56–F264 and Ga58–F264. Charge +4 and +3 is lower in part of the gap, with holes in a new bond between two of the stack's anions beside the F.", "At a level outside the gap of GaN, one of the two charges would in time give its carrier to those bands. It stays at the defect here, since this thin cell's gap is wider or its own atoms hold it.", "Bare: In HSE06's charge +3, +2 and +1 a neighbouring O has moved into the vacant site and left its own, which makes another defect. So a level between such a charge and another joins two different defects.", "Bare: In HSE06 these atoms have left their sites in the clean stack, by up to 1.9 Å: in charge +3, O157 and O162. The energies and levels of such a charge include that rearrangement.", "Bare: In HSE06's charge +2 and +1 the stack has rebonded well beyond the defect, and an atom over 5 Å away has moved by over 1 Å. Its energy and levels include that rearrangement.", "With the passivant: In HSE06 these atoms have left their sites in the clean stack, by up to 2.0 Å: in charge +1, O153. The energies and levels of such a charge include that rearrangement.", "Bare: In HSE06's charge +3 the atoms that have moved or rebonded reach nearly or right across the cell, so that form may need its own periodic images. "], "conventions": "Edges, levels and orbitals count from each functional's own valence edge of GaN, where that layer comes nearest to the bare defect, though a lone interstitial inside that layer counts from the edge at its own place. A built-in field makes that edge vary with depth, which moves any energy that changes the charge. A binding energy is what it takes to remove the passivant, and a reaction energy is negative where passivation gives energy off. An energy at an edge or at mid-gap has the Fermi level there in GaN, and each defect in its lowest held charge. Atoms keep their numbers in the clean stack, added ones follow those, and z runs across the layers. Each near atom is at its periodic image nearest the defect, so a bond may cross the cell's edge. An IAO charge is an atom's charge in our DFT code's intrinsic atomic orbitals.", "band_edges_eV": {"HSE06": {"GaN": {"valence": 0.0, "conduction": 3.21}, "amorphous HfO₂": {"valence": -1.06, "conduction": 4.49}}, "HISS": {"GaN": {"valence": 0.0, "conduction": 4.06}, "amorphous HfO₂": {"valence": -1.25, "conduction": 5.11}}, "TASK": {"GaN": {"valence": 0.0, "conduction": 3.11}, "amorphous HfO₂": {"valence": -0.94, "conduction": 4.38}}, "r²SCAN": {"GaN": {"valence": 0.0, "conduction": 2.36}, "amorphous HfO₂": {"valence": -0.85, "conduction": 3.59}}, "G₀W₀ from HSE06, in the bulk crystal, on HSE06's scale, with no like correction to the defect's levels": {"known_error": "G₀W₀'s edges aren't shown to be better than the hybrids'. It has no vertex terms or vibrations, its gap of Si is 1.41 eV, or 26% over the 1.12 measured at room temperature, and a start from r²SCAN made seven crystals' gaps 6 to 15% narrower.", "GaN": {"valence": -0.8, "conduction": 3.11}}}, "binding_energy_eV": {"against 2 free F atoms": {"with both in charge +1": {"HSE06": 8.45, "HISS": 8.91, "r²SCAN": 8.99}, "with both in charge 0": {"HSE06": 9.14, "HISS": 9.59, "r²SCAN": 9.72}, "with both in charge −1": {"HSE06": 8.91, "HISS": 9.44, "r²SCAN": 9.53}, "at the valence edge": {"HSE06": 5.1, "HISS": 4.96, "r²SCAN": 6.84}, "at mid-gap": {"HSE06": 8.31, "HISS": 8.91, "r²SCAN": 8.99}, "at the conduction edge": {"HSE06": 8.45, "HISS": 9.06, "r²SCAN": 8.99}}, "against 2 separate atoms of interstitial F, as found at one place 5.1 Å into the GaN": {"at the valence edge, with that as the fluoride ion": {"HSE06": 7.44, "r²SCAN": 7.27}, "at mid-gap, with that as the fluoride ion": {"HSE06": 7.44, "r²SCAN": 7.06}, "at the conduction edge, with that as the fluoride ion": {"HSE06": 4.37, "r²SCAN": 4.69}, "at the valence edge, with that in its lowest charge, which in HSE06 is +4": {"r²SCAN": 2.87}}}, "reaction_energy_at_mid-gap_eV": {"exchanging atoms with F₂ molecules": {"HSE06": -6.76, "HISS": -7.61, "r²SCAN": -7.27}, "from 2 HF, giving off H₂": {"r²SCAN": -1.64}}, "effect on the gap of GaN": {"bare, it has a deep level in the gap; with the passivant, it has the charge +1 across the gap, as a fixed charge or an ionised donor": ["HSE06", "r²SCAN"], "bare, it has a deep level in the gap; with the passivant, it has a deep level in the gap": ["HISS", "TASK"]}, "lowest_held_charges_as_the_Fermi_level_rises_through_that_gap": {"bare": {"HSE06": ["+3", "+1"], "HISS": ["+3", "+1"], "TASK": ["+3", "+1"], "r²SCAN": ["+3", "+1"]}, "passivated": {"HSE06": ["+1"], "HISS": ["+1", "−1"], "TASK": ["+1", "−1"], "r²SCAN": ["+1"]}}, "charge_transition_levels_eV": {"bare": {"+3/+2, which are never the lowest together in HSE06": {"HSE06": 1.89, "TASK": 1.19, "r²SCAN": 1.2}, "+3/+1": {"HSE06": 1.68, "HISS": 1.97, "TASK": 1.14, "r²SCAN": 1.07}, "+2/+1, which are never the lowest together in HSE06": {"HSE06": 1.46, "HISS": 1.84, "TASK": 1.09}, "+1/0, which are never the lowest together in HSE06": {"HSE06": 4.71, "HISS": 5.33, "TASK": 4.51, "r²SCAN": 4.08}, "+1/−1": {"HSE06": 3.67, "HISS": 4.25, "TASK": 3.35, "r²SCAN": 3.07}, "0/−1, which are never the lowest together in HSE06": {"HSE06": 2.64, "HISS": 3.17, "TASK": 2.18, "r²SCAN": 2.07}, "−1/−2, which are never the lowest together in HSE06": {"HSE06": 3.83, "HISS": 4.35, "TASK": 3.59, "r²SCAN": 3.15}, "−1/−3": {"HSE06": 3.79, "HISS": 4.36, "TASK": 3.48, "r²SCAN": 3.15}, "−2/−3, which are never the lowest together in HSE06": {"HSE06": 3.75, "HISS": 4.38, "TASK": 3.38, "r²SCAN": 3.15}}, "passivated": {"+1/0, which are never the lowest together in HSE06": {"HSE06": 4.02, "HISS": 4.65, "TASK": 3.75, "r²SCAN": 3.35}, "+1/−1": {"HSE06": 3.44, "HISS": 3.98, "TASK": 3.03, "r²SCAN": 2.8}, "0/−1, which are never the lowest together in HSE06": {"HSE06": 2.87, "HISS": 3.31, "TASK": 2.31, "r²SCAN": 2.25}}}, "agreement_of_the_functionals": {"spread_of_the_binding_energy_at_mid-gap": "0.68 eV, or 8% of HSE06's binding energy", "all_give_the_reaction_with_the_elements_one_sign": true}, "bare_at_mid-gap_in_HSE06": [{"charge": "+3", "net_spin_moment_mu_B": 0, "atoms": [{"atom": "Ga142", "bonds_angstrom": {"N128": 1.925, "N129": 1.961, "O162": 2.017, "O157": 2.064, "O153": 2.285}, "iao_charge": 0.99, "iao_charge_in_the_clean_stack": 0.9}, {"atom": "Ga138", "bonds_angstrom": {"N123": 1.895, "O153": 1.941, "N133": 1.946, "O157": 1.972}, "bond_angles_degrees": [77.3, 100.8, 105.5, 112.4, 121.5, 137.0], "iao_charge": 0.96, "iao_charge_in_the_clean_stack": 0.89}, {"atom": "Ga139", "bonds_angstrom": {"N125": 1.882, "N134": 1.892, "O154": 1.894, "O153": 1.958}, "bond_angles_degrees": [102.2, 106.6, 107.1, 108.9, 114.5, 117.1], "iao_charge": 0.97, "iao_charge_in_the_clean_stack": 0.9}, {"atom": "Ga109", "bonds_angstrom": {"N97": 1.905, "N94": 1.91, "O153": 1.923, "N93": 1.925}, "bond_angles_degrees": [101.3, 103.4, 107.2, 111.5, 115.1, 116.6], "iao_charge": 0.91, "iao_charge_in_the_clean_stack": 0.85}, {"atom": "O152", "bonds_angstrom": {"Ga137": 1.899, "Hf223": 2.055, "Hf238": 2.123}, "bond_angles_degrees": [111.8, 113.3, 129.1], "iao_charge": -0.75, "iao_charge_in_the_clean_stack": -0.79}, {"atom": "Hf222", "bonds_angstrom": {"O211": 2.055, "O179": 2.083, "O218": 2.158, "O156": 2.169, "O193": 2.18, "O234": 2.225, "O235": 2.278, "O239": 2.59}, "iao_charge": 1.59, "iao_charge_in_the_clean_stack": 1.64}, {"atom": "O153", "bonds_angstrom": {"Ga109": 1.923, "Ga138": 1.941, "Ga139": 1.958, "Ga142": 2.285}, "bond_angles_degrees": [94.4, 107.0, 110.2, 114.1, 114.2, 115.1], "iao_charge": -0.72, "iao_charge_in_the_clean_stack": -0.76}, {"atom": "Hf204", "bonds_angstrom": {"O241": 1.94, "O200": 1.983, "O157": 2.006, "O154": 2.035, "O179": 2.036}, "iao_charge": 1.54, "iao_charge_in_the_clean_stack": 1.54}], "distances_across_the_defect_angstrom": {"Ga142–Ga138": 3.11, "Ga138–Ga109": 3.17, "Ga138–Ga139": 3.27, "Ga139–Ga109": 3.28, "Ga142–Ga139": 3.42, "Ga142–Ga109": 3.54}, "new_bonds_angstrom": {"Ga109–O153": 1.92, "Ga138–O157": 1.97, "Ga139–O153": 1.96, "Ga142–O153": 2.29, "Ga142–O162": 2.02, "O176–Hf221": 2.2, "Hf181–O205": 2.57, "Hf184–O186": 2.39, "O193–Hf222": 2.18, "Hf222–O234": 2.22, "Hf222–O239": 2.59, "Hf228–O247": 2.28, "O232–Hf245": 2.52}, "broken_bonds_angstrom": {"O152–Hf222": 3.46, "O153–Hf204": 3.68, "O153–Hf222": 5.91, "O157–Hf245": 3.92, "O162–Hf201": 4.32, "O176–Hf238": 3.01, "Hf178–O186": 3.32, "Hf184–O235": 3.17, "Hf226–O233": 3.28, "O240–Hf263": 2.98}, "largest_move_of_a_host_atom_angstrom": {"within 5 Å": 3.26, "beyond": 0.89}, "included_correction_for_periodic_images_eV": 0.21}], "passivated_in_HSE06": [{"charge": "+1", "net_spin_moment_mu_B": 0, "atoms": [{"atom": "F264", "bonds_angstrom": {"Ga109": 1.93, "Ga142": 1.969}, "bond_angles_degrees": [132.8], "iao_charge": -0.45}, {"atom": "F265", "bonds_angstrom": {"Ga138": 1.877, "Hf223": 2.226}, "bond_angles_degrees": [144.0], "iao_charge": -0.5}, {"atom": "Ga142", "bonds_angstrom": {"O157": 1.857, "N129": 1.881, "N128": 1.884, "F264": 1.969}, "bond_angles_degrees": [92.8, 101.4, 111.7, 113.4, 117.1, 117.2], "iao_charge": 1.01, "iao_charge_in_the_clean_stack": 0.9}, {"atom": "Ga138", "bonds_angstrom": {"O153": 1.817, "F265": 1.877, "N133": 1.889, "N123": 1.901}, "bond_angles_degrees": [94.8, 96.9, 100.8, 102.6, 123.0, 130.4], "iao_charge": 1.01, "iao_charge_in_the_clean_stack": 0.89}, {"atom": "Ga139", "bonds_angstrom": {"O154": 1.865, "N134": 1.906, "N125": 1.95, "O153": 1.997}, "bond_angles_degrees": [80.1, 99.0, 100.1, 111.5, 122.8, 142.4], "iao_charge": 1.0, "iao_charge_in_the_clean_stack": 0.9}, {"atom": "Ga109", "bonds_angstrom": {"N94": 1.891, "N97": 1.894, "N93": 1.901, "F264": 1.93}, "bond_angles_degrees": [90.3, 99.3, 109.6, 114.6, 117.9, 119.1], "iao_charge": 0.94, "iao_charge_in_the_clean_stack": 0.85}, {"atom": "O152", "bonds_angstrom": {"Ga137": 1.857, "Hf223": 2.028, "Hf238": 2.174}, "bond_angles_degrees": [108.6, 109.3, 131.3], "iao_charge": -0.74, "iao_charge_in_the_clean_stack": -0.79}, {"atom": "Hf222", "bonds_angstrom": {"O211": 2.062, "O179": 2.082, "O193": 2.084, "O156": 2.085, "O218": 2.157, "O239": 2.254, "O234": 2.437}, "iao_charge": 1.56, "iao_charge_in_the_clean_stack": 1.64}], "distances_across_the_defect_angstrom": {"Ga142–Ga139": 3.51, "Ga138–Ga139": 3.51, "Ga142–Ga109": 3.57, "Ga139–Ga109": 3.68, "Ga142–Ga138": 3.75, "Ga138–Ga109": 3.77}, "new_bonds_angstrom": {"Ga109–F264": 1.93, "Ga138–F265": 1.88, "Ga139–O153": 2.0, "Ga142–F264": 1.97, "O164–Hf228": 2.48, "Hf187–O232": 2.54, "O193–Hf222": 2.08, "Hf222–O234": 2.44, "Hf222–O239": 2.25, "Hf223–F265": 2.23, "Hf228–O247": 2.52}, "broken_bonds_angstrom": {"O152–Hf222": 3.72, "O153–Hf222": 4.92, "Hf222–O235": 2.95, "Hf226–O233": 3.18}, "largest_move_of_a_host_atom_angstrom": {"within 5 Å": 1.95, "beyond": 0.61}, "included_correction_for_periodic_images_eV": 0.05, "near_atoms_angstrom": {"O153": [-0.56, 0.55, 0.83], "Ga138": [-0.41, -1.1, 0.09], "F264": [0.56, 1.36, -1.05], "N123": [1.12, -2.01, -0.59], "N133": [-2.14, -1.34, -0.61], "Ga139": [-1.25, 2.31, 0.17], "F265": [-0.5, -2.02, 1.73], "Ga142": [2.19, 1.61, 0.03], "O157": [1.86, 1.64, 1.86], "Ga109": [0.27, 1.04, -2.93], "N93": [-0.23, -0.78, -3.2], "N128": [3.28, 0.22, -0.63], "N134": [-2.91, 1.73, -0.55], "O154": [-1.02, 2.7, 1.98], "O241": [-1.51, -0.14, 3.45], "Ga137": [0.79, -3.88, -0.09], "Ga148": [-3.18, -0.14], "O156": [3.13, -1.6, 2.04], "N125": [-0.67, 3.99, -0.62], "N94": [-1.12, 2.29, -3.24], "N97": [2.05, 1.54, -3.3], "N129": [3.34, -0.65], "O179": [1.0, -0.13, 4.1], "O152": [1.04, -4.04, 1.75], "O163": [-2.57, -3.48, 1.69], "Hf223": [-0.77, -4.02, 2.67], "O235": [-0.09, -2.83, 4.13], "Hf222": [2.55, -1.52, 4.04], "O211": [3.63, 0.19, 3.67], "O218": [2.61, -3.65, 4.37], "O234": [1.05, -1.85, 5.93], "Hf238": [2.39, -5.27, 2.91], "O193": [4.53, -1.96, 4.51], "O239": [3.02, -0.45, 5.96]}}, {"charge": "0", "net_spin_moment_mu_B": 1, "atoms": [{"atom": "F264", "bonds_angstrom": {"Ga109": 1.872, "Ga142": 2.088}, "bond_angles_degrees": [133.3], "iao_charge": -0.46}, {"atom": "F265", "bonds_angstrom": {"Ga138": 1.897, "Hf223": 2.159}, "bond_angles_degrees": [150.1], "iao_charge": -0.49}, {"atom": "Ga142", "bonds_angstrom": {"N128": 1.93, "O157": 1.931, "N129": 1.984, "O153": 2.028, "F264": 2.088}, "iao_charge": 0.99, "iao_charge_in_the_clean_stack": 0.9}, {"atom": "Ga138", "bonds_angstrom": {"O153": 1.822, "F265": 1.897, "N123": 1.906, "N133": 1.925}, "bond_angles_degrees": [90.9, 93.4, 97.3, 100.5, 120.0, 140.8], "iao_charge": 0.99, "iao_charge_in_the_clean_stack": 0.89}, {"atom": "Ga139", "bonds_angstrom": {"O154": 1.908, "N134": 1.933, "N125": 1.947}, "bond_angles_degrees": [102.1, 111.4, 121.0], "iao_charge": 0.67, "iao_charge_in_the_clean_stack": 0.9}, {"atom": "Ga109", "bonds_angstrom": {"F264": 1.872, "N97": 1.896, "N94": 1.899, "N93": 1.904}, "bond_angles_degrees": [95.5, 101.5, 102.4, 116.1, 116.9, 118.5], "iao_charge": 0.94, "iao_charge_in_the_clean_stack": 0.85}, {"atom": "O152", "bonds_angstrom": {"Ga137": 1.864, "Hf223": 2.042, "Hf238": 2.156}, "bond_angles_degrees": [108.7, 109.1, 129.8], "iao_charge": -0.75, "iao_charge_in_the_clean_stack": -0.79}, {"atom": "Hf222", "bonds_angstrom": {"O211": 2.045, "O179": 2.085, "O193": 2.096, "O156": 2.103, "O218": 2.169, "O239": 2.262, "O234": 2.431}, "iao_charge": 1.58, "iao_charge_in_the_clean_stack": 1.64}], "distances_across_the_defect_angstrom": {"Ga142–Ga138": 3.38, "Ga142–Ga139": 3.41, "Ga138–Ga139": 3.59, "Ga142–Ga109": 3.64, "Ga139–Ga109": 3.71, "Ga138–Ga109": 3.74}, "new_bonds_angstrom": {"Ga109–F264": 1.87, "Ga138–F265": 1.9, "Ga142–O153": 2.03, "Ga142–F264": 2.09, "O164–Hf228": 2.51, "O193–Hf222": 2.1, "Hf222–O234": 2.43, "Hf222–O239": 2.26, "Hf223–F265": 2.16, "Hf228–O247": 2.6}, "broken_bonds_angstrom": {"O152–Hf222": 3.72, "O153–Hf222": 3.74, "Hf222–O235": 2.91, "Hf226–O233": 3.2}, "largest_move_of_a_host_atom_angstrom": {"within 5 Å": 1.2, "beyond": 0.59}, "hirshfeld_spins": {"Ga139": 0.32, "O154": 0.1, "Hf204": 0.1, "N134": 0.08}, "hyperfine_couplings_MHz": [{"atom": "Ga139", "isotope": "Ga-69", "isotropic": 2141.7, "principal_values": [2062.7, 2067.3, 2295.2]}, {"atom": "F264", "isotope": "F-19", "isotropic": 616.1, "principal_values": [559.1, 562.7, 726.5]}, {"atom": "O154", "isotope": "O-17", "isotropic": -90.4, "principal_values": [-122.6, -74.8, -73.7]}, {"atom": "O153", "isotope": "O-17", "isotropic": -43.0, "principal_values": [-66.4, -31.6, -30.9]}], "localised_orbitals": [{"eV": 2.51, "spin": "up", "filling": 1.0, "share_on_the_near_atoms": 0.56, "largest_shares": {"Ga139": 0.32, "O154": 0.11, "N134": 0.09, "O153": 0.09}}], "included_correction_for_periodic_images_eV": 0.0}, {"charge": "−1", "net_spin_moment_mu_B": 0, "atoms": [{"atom": "F264", "bonds_angstrom": {"Ga142": 1.89, "Ga139": 1.93, "Hf204": 2.65}, "bond_angles_degrees": [86.9, 97.1, 157.6], "iao_charge": -0.46}, {"atom": "F265", "bonds_angstrom": {"Hf204": 2.08, "Ga149": 2.17}, "bond_angles_degrees": [158.0], "iao_charge": -0.45}, {"atom": "Ga142", "bonds_angstrom": {"O157": 1.872, "F264": 1.89, "N129": 1.898, "N128": 1.912}, "bond_angles_degrees": [81.5, 93.3, 109.2, 114.3, 124.3, 126.4], "iao_charge": 0.99, "iao_charge_in_the_clean_stack": 0.9}, {"atom": "Ga138", "bonds_angstrom": {"N123": 1.965, "N133": 2.009, "O153": 2.147, "Ga109": 2.62}, "bond_angles_degrees": [86.0, 98.4, 99.2, 111.6, 120.8, 135.4], "iao_charge": 0.67, "iao_charge_in_the_clean_stack": 0.89}, {"atom": "Ga139", "bonds_angstrom": {"O154": 1.849, "N134": 1.889, "N125": 1.902, "F264": 1.93}, "bond_angles_degrees": [84.0, 90.9, 106.0, 117.5, 124.6, 125.1], "iao_charge": 1.01, "iao_charge_in_the_clean_stack": 0.9}, {"atom": "Ga109", "bonds_angstrom": {"N93": 1.977, "N97": 2.012, "N94": 2.015, "Ga138": 2.62}, "bond_angles_degrees": [81.1, 101.1, 107.8, 108.4, 126.0, 127.1], "iao_charge": 0.52, "iao_charge_in_the_clean_stack": 0.85}], "distances_across_the_defect_angstrom": {"Ga138–Ga109": 2.62, "Ga142–Ga138": 3.37, "Ga142–Ga109": 3.47, "Ga138–Ga139": 3.52, "Ga139–Ga109": 3.53, "Ga142–Ga139": 3.75}, "new_bonds_angstrom": {"Ga109–Ga138": 2.62, "Ga139–F264": 1.93, "Ga142–F264": 1.89, "Ga149–F265": 2.17, "Hf204–F264": 2.65, "Hf204–F265": 2.08}, "largest_move_of_a_host_atom_angstrom": {"within 5 Å": 0.41, "beyond": 0.13}, "localised_orbitals": [{"eV": 1.4, "spin": "both", "filling": 1.0, "share_on_the_near_atoms": 0.7, "largest_shares": {"Ga109": 0.23, "Ga138": 0.21, "N93": 0.1, "F264": 0.08}}], "included_correction_for_periodic_images_eV": 0.06}], "higher_forms_with_the_passivant": {"charge +1": {"r²SCAN": [{"eV_higher": 0.11, "net_spin_moment_mu_B": 0, "new_bonds_angstrom": {"Ga109–F264": 1.94, "Ga138–F265": 1.88, "Ga139–F264": 2.03, "Ga142–O153": 2.03, "O164–Hf228": 2.47, "O193–Hf222": 2.09, "Hf222–O234": 2.47, "Hf222–O239": 2.3, "Hf223–F265": 2.19, "Hf228–O247": 2.46}, "broken_bonds_angstrom": {"O152–Hf222": 3.71, "O153–Hf222": 4.14, "Hf222–O235": 2.9, "Hf226–O233": 3.27, "O240–Hf263": 2.92}}, {"eV_higher": 0.54, "net_spin_moment_mu_B": 0, "new_bonds_angstrom": {"Ga109–F264": 1.86, "Ga138–F264": 2.14, "Ga138–F265": 1.92, "Ga139–O153": 2.04, "Ga142–O153": 1.95, "O164–Hf228": 2.47, "O193–Hf222": 2.1, "Hf204–F265": 2.2, "Hf222–O234": 2.45, "Hf222–O239": 2.29}, "broken_bonds_angstrom": {"O152–Hf222": 3.68, "O153–Hf222": 4.9, "Hf222–O235": 2.92, "Hf226–O233": 3.27}}, {"eV_higher": 0.59, "net_spin_moment_mu_B": 0, "new_bonds_angstrom": {"Ga109–F264": 2.03, "Ga138–F265": 2.01, "Ga139–F265": 2.12, "Ga142–F264": 2.01, "O193–Hf222": 2.72, "Hf204–F265": 2.12}}]}, "charge 0": {"HSE06": [{"eV_higher": 0.21, "net_spin_moment_mu_B": 1, "new_bonds_angstrom": {"Ga109–F264": 1.93, "Ga138–F264": 2.16, "Ga138–F265": 2.04, "Hf204–F265": 2.1}}], "r²SCAN": [{"eV_higher": 0.16, "net_spin_moment_mu_B": 1, "new_bonds_angstrom": {"Ga109–F264": 1.93, "Ga138–F264": 2.16, "Ga138–F265": 2.04, "Hf204–F265": 2.1}}, {"eV_higher": 0.28, "net_spin_moment_mu_B": 1, "new_bonds_angstrom": {"Ga139–F264": 2.0, "Ga142–F264": 1.94, "Hf204–F265": 2.09}}, {"eV_higher": 0.32, "net_spin_moment_mu_B": 1, "new_bonds_angstrom": {"Ga109–F264": 2.06, "Ga138–F265": 1.92, "Ga139–F264": 2.17, "Ga142–F264": 2.07, "O164–Hf228": 2.72, "O193–Hf222": 2.4, "Hf223–F265": 2.12}, "broken_bonds_angstrom": {"O152–Hf222": 3.13}}]}, "charge −1": {"HSE06": [{"eV_higher": 0.05, "net_spin_moment_mu_B": 0, "new_bonds_angstrom": {"Ga109–F264": 1.89, "Ga138–F264": 1.95, "Ga138–F265": 2.04, "Ga139–Ga142": 2.75, "Hf204–F265": 2.1}}], "r²SCAN": [{"eV_higher": 0.04, "net_spin_moment_mu_B": 0, "new_bonds_angstrom": {"Ga109–F264": 1.9, "Ga138–F264": 1.96, "Ga138–F265": 2.03, "Ga139–Ga142": 2.74, "Hf204–F265": 2.1}}, {"eV_higher": 0.09, "net_spin_moment_mu_B": 0, "new_bonds_angstrom": {"Ga109–F264": 1.91, "Ga138–Ga142": 2.7, "Ga138–F265": 2.17, "Ga139–F264": 1.97, "Hf204–F265": 2.08}}, {"eV_higher": 0.15, "net_spin_moment_mu_B": 0, "new_bonds_angstrom": {"Ga109–Ga139": 2.66, "Ga138–F264": 1.95, "Ga138–F265": 2.12, "Ga142–F264": 1.89, "Ga149–F265": 2.13, "Hf204–F264": 2.52, "Hf204–F265": 2.07}}, {"eV_higher": 0.28, "net_spin_moment_mu_B": 0, "new_bonds_angstrom": {"Ga109–F264": 1.87, "Ga138–F264": 2.07, "Ga138–F265": 1.94, "Ga139–Ga142": 2.73, "Ga142–O153": 2.28, "O164–Hf228": 2.52, "Hf222–O234": 2.47, "Hf222–O239": 2.31, "Hf223–F265": 2.1, "Hf228–O247": 2.54}, "broken_bonds_angstrom": {"O152–Hf222": 3.69, "O153–Hf222": 3.48, "Hf184–O233": 2.85, "Hf222–O235": 2.87, "Hf226–O233": 3.31}}]}}, "charges_tried_and_not_held_with_the_passivant": {"r²SCAN": {"+3": "a hole lay in the stack's own filled states, wholly or in part", "+2": "the charge or a change of bonds went elsewhere in the stack"}}, "run_times": ["r²SCAN relaxation in our DFT code (263 atoms): 176 s on 16 vCPUs (AMD EPYC).", "search of the defect's forms with the learned potential PET-MAD, 6 runs (262 to 264 atoms): 284 to 446 s each on 16 vCPUs (AMD EPYC).", "r²SCAN single point with a search for lower states in our DFT code (263 atoms): 182 s on 32 vCPUs (AMD EPYC).", "r²SCAN rough single points on the proposed forms in our DFT code, 15 runs (262 to 264 atoms): 50 to 320 s each on 16 vCPUs (AMD EPYC, AMD EPYC 9755, Intel Xeon, Intel Xeon 6975P-C).", "r²SCAN relaxation in our DFT code, 102 runs (262 to 264 atoms): 13 to 63 s each on one H100.", "relaxations with a learned potential, and not DFT, 29 runs (262 to 264 atoms): 6 to 29 s each on one shared H100.", "r²SCAN single point with a search for lower states in our DFT code, 17 runs (262 to 264 atoms): 18 to 30 s each on one H100.", "HSE06 relaxation in our DFT code (263 atoms): 33 s on one H200.", "HSE06 single point with a search for lower states in our DFT code (263 atoms): 1,140 s on 32 vCPUs (AMD EPYC).", "HSE06 relaxation in our DFT code, 24 runs (262 to 264 atoms): 20 to 49 s each on one H100.", "HSE06 single point with a search for lower states in our DFT code, 16 runs (262 to 264 atoms): 58 to 119 s each on one H100.", "HISS single point with a search for lower states in our DFT code, 10 runs (262 to 264 atoms): 69 to 111 s each on one H100.", "HISS single point with a search for lower states in our DFT code (263 atoms): 1,463 s on 32 vCPUs (AMD EPYC).", "TASK single point with a search for lower states in our DFT code, 10 runs (262 to 264 atoms): 18 to 30 s each on one H100.", "TASK single point with a search for lower states in our DFT code (263 atoms): 170 s on 32 vCPUs (AMD EPYC)."]}